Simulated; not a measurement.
{"formula": "Pr7Pt3", "space_group": "P6_3mc", "property": "Bader charges", "method": {"name": "r²SCAN, with Bader's analysis of the density", "program": "our DFT code", "known_error": "In our tests on ten compounds of lanthanides with 4f in the core, our DFT code's charge on the lanthanide was 0.03 to 0.08 e higher than VASP's, and no other element's differed by more."}, "notes": ["Sites are numbered by element in the order of the structure's list, and are given only where an element's atoms differ by 0.05 e or more.", "A Bader charge is not an oxidation state: in a salt it's usually smaller, and in an alloy it also counts how the atoms share the space.", "Our own script averages the atoms' charges, and gives any maximum of the density on a bond between two like atoms of a non-metal or metalloid to those atoms.", "Electrons between the atoms, as in an electride, count as an atom's unless the density has a maximum there.", "The values leave out spin–orbit coupling.", "The remaining notes are on the crystal's structure and ground state.", "Pr is calculated as trivalent, with its 4f electrons held in the core, so their moment and levels are left out. Its PAW file is pslibrary's, regenerated with an added f projector that was set by agreement with VASP.", "The ground state's values with spin–orbit coupling are our DFT code's without it, plus the changes that VASP finds in r²SCAN, since our DFT code can't add it with our PAW files that hold 4f electrons in the core."], "structure": {"cell": {"a": 10.256, "c": 6.533}, "sites": [["Pr", "2b", "1/3", "2/3", 0], ["Pr", "6c", 0.1267, 0.8733, 0.2127], ["Pr", "6c", 0.4631, 0.5369, 0.5186], ["Pt", "6c", 0.1891, 0.8109, 0.7674]], "relaxed_in": "r²SCAN", "starting_structure": "a calculated one from the Materials Project"}, "values": {"mean_charges_e": {"Pr": 0.94, "Pt": -2.19}, "charges_of_unlike_sites_e": {"Pr1": 0.98, "Pr2": 1.06, "Pr3": 0.8}, "mean_basin_volumes_Å3": {"Pr": 27.8, "Pt": 34.4}}, "ground_state": {"method": "r²SCAN", "program": "our DFT code", "energy_above_hull_meV_per_atom": 0, "magnetic_order_without_4f_moments": "none"}, "run_times": {"this_property": ["Our DFT code, r²SCAN single point with Bader charges (20 atoms, 200 k-points): 38 s on 16 vCPUs (AMD EPYC)."]}}